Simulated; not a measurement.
{"formula": "CuPdSbS3", "space_group": "P2_12_12_1", "property": "point defect", "of": {"defect": "F on S's site", "site": ["S", "4a", 0.2203, 0.1284, 0.9134]}, "method": {"name": "HSE06 supercell at one k-point, with the atoms held where r²SCAN left them after a search in PBEsol, and corrected for its size", "program": "VASP 6.6.1, with our DFT code for the band gap and the permittivities, and pydefect 0.10.1 for the correction"}, "notes": ["Only the nearest neighbours are listed, so longer bonds may be left out.", "The remaining notes are on the crystal's structure and ground state.", "r²SCAN puts Cu's and Ag's filled d levels too high, so such a compound's gap is typically 0.6 to 1.1 eV too narrow, and can close."], "caution": "Some of these results are doubtful; see the notes after them.", "values": {"host_band_gap_eV": 1.34, "stable_charges": [1, 0, -1], "transition_levels": [{"charges": "+1/0", "above_valence_band_eV": 0.77, "below_conduction_band_eV": 0.58}, {"charges": "0/-1", "above_valence_band_eV": 0.91, "below_conduction_band_eV": 0.43}]}, "structure": {"cell": {"a": 5.013, "b": 7.557, "c": 12.714}, "sites": [["Cu", "4a", 0.0266, 0.1184, 0.4361], ["Pd", "4a", 0.0059, 0.6303, 0.7508], ["Sb", "4a", 0.0417, 0.1241, 0.1278], ["S", "4a", 0.2203, 0.1284, 0.9134], ["S", "4a", 0.2284, 0.6295, 0.9161], ["S", "4a", 0.2491, 0.379, 0.7054]], "relaxed_in": "r²SCAN", "starting_structure": "a calculated one from the Open Quantum Materials Database"}, "ground_state": {"method": "r²SCAN", "program": "our DFT code", "energy_above_hull_meV_per_atom": 0, "magnetic_order": "none"}, "notes_on_the_results": {"notes": ["Charges from +1 to −1 were calculated, in a supercell of 96 atoms whose images lie 12.6 Å apart. There, at one mean-value k-point, away from Γ, VASP relaxed 13 defect structures with PBEsol, and then, with r²SCAN, the best at each charge that the defect held. A relaxation stops, often at its first step in the second functional, once it is predicted to gain under 4 meV more in the first or 8 meV in the second, and that gain is counted. One that runs out of steps may have up to 50 meV left. The size correction (after Kumagai and Oba) uses a static permittivity of 20 to 29 by axis. Of three sites it is on the one that is lowest at a charge of +1, by 0.16 and 0.33 eV in PBEsol. Its other charges were started only there, and on another site its levels may differ.", "VASP then ran HSE06 on four of the defect's structures and on the perfect cell, with the atoms held. Those are the states that were stable in r²SCAN or might become so, and the hybrid hasn't tested any other charge. The valence-band top is the perfect cell's highest level, moved by r²SCAN's step from its k-point to the true top, and the gap of 1.3 eV is HSE06's by our DFT code. These values leave out spin–orbit coupling, which narrows the ground state's gap by 0.03 eV.", "As the Fermi level rises through the gap, the defect's charge goes from +1 to 0, then −1. (+1/0) lies 0.77 eV above the valence-band top and 0.58 eV below the conduction-band bottom. (0/−1) lies 0.91 eV above the valence-band top and 0.43 eV below the conduction-band bottom.", "Counting from the valence-band top, the study from r²SCAN's energies, in the same gap, has (+1/−1) at 0.89 eV.", "At a charge of +1, it has 1 Sb at 2.07 Å and 1 Pd at 2.33 Å, where S had 1 Cu at 2.27 Å, 1 Pd at 2.38 Å and 1 Sb at 2.52 Å (of which 1 Cu is now 3.25 Å away), and lies 0.5 Å off the site, and one Cu atom has moved 0.7 Å away from the defect's site. At a charge of 0, with one unpaired electron and 62% of the atoms' spin on one Pd, it has 1 Sb at 2.02 Å, where S had 1 Cu at 2.27 Å, 1 Pd at 2.38 Å and 1 Sb at 2.52 Å (of which 1 Cu is now 3.28 Å away and 1 Pd is now 2.69 Å away), and lies 0.6 Å off the site, and one Cu atom has moved 0.7 Å away from the defect's site. At a charge of −1, it has 2 Sb at 2.15 to 2.22 Å, where S had 1 Cu at 2.27 Å, 1 Pd at 2.38 Å and 1 Sb at 2.52 Å (of which 1 Cu is now 3.46 Å away and 1 Pd is now 3.19 Å away), and lies 0.9 Å off the site, and one Sb atom has moved 0.9 Å towards the defect's site.", "The charge 0 is stable by only 0.07 eV, which is within this method's error, so it may not be stable at all."], "on_the_method": {"known_error": "Twenty donors' levels were 0.13 eV from measured ones on average, but the eight deeper than 0.1 eV were 0.3 off and the worst 1.2."}}, "run_times": {"this_property": ["Our DFT code, r²SCAN single point (24 atoms, 24 k-points): 25 s on 4 vCPUs (Intel Xeon 6975P-C).", "Our DFT code, HSE06 single point with band energies (24 atoms, 54 k-points, bands at 3 k-points): 5.2 min on 32 vCPUs (Intel Xeon).", "Our DFT code, r²SCAN single point with band energies (24 atoms, 48 k-points, bands at 4 k-points): 47 s on 4 vCPUs (Intel Xeon).", "Our DFT code, r²SCAN DFPT Γ-point phonons, permittivity and Born charges with their ground state (24 atoms, 96 k-points, further k-points of its own for the field's response): 9.1 min on 16 vCPUs (Intel Xeon).", "pydefect, finite-size charge corrections, 20 runs: 2 to 3 s each on 4 vCPUs, summing to 47 s.", "Its runs, timed or not, include those on the perfect crystal, and the semilocal search for the defect's structures."]}}